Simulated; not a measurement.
{"formula": "Na2HgPdF8", "space_group": "P2/m", "property": "effective masses", "method": {"name": "r²SCAN without spin–orbit coupling or phonons, as the bare bands' conductivity masses, averaged over each edge's carriers at 300 K", "program": "The DFT code and BoltzTraP2 26.3.1"}, "notes": ["A carrier's mass is the harmonic mean over directions.", "The distance to the next band is the least at one k-point, among the states within 0.1 eV of the edge.", "Spin–orbit coupling on its heavy atoms can change the masses markedly.", "Coordinates of k are in the reciprocal axes of the conventional cell.", "The remaining notes are on the crystal's structure and ground state.", "In our tests on compounds of Rh, Ir, Pd, Pt or Au with oxygen or a halogen, the gap in r²SCAN was typically 30 to 50% narrower than HSE06's, which may itself be too wide."], "caution": "Some of these results are doubtful; see the notes after them.", "values": {"electron_mass_mₑ": 8.2, "electron_masses_by_direction_mₑ": {"along b": 3.9, "at 3° from [10−1]": 12, "at 3° from [101]": 39}, "electron_density_of_states_mass_mₑ": 12, "effective_density_of_conduction_states_at_300_K_per_cm3": 1.1e+21, "conduction_bottom_at": "zone-boundary point k = (0, 0.5, 0.5)", "distance_to_the_next_conduction_band_eV": 0.0, "hole_mass_mₑ": 2.4, "hole_masses_by_direction_mₑ": {"along b": 1.4, "along [101]": 2.5, "along [10−1]": 11}, "hole_density_of_states_mass_mₑ": 4.0, "effective_density_of_valence_states_at_300_K_per_cm3": 2e+20, "valence_top_at": "zone-boundary point k = (0, 0, 0.5)", "distance_to_the_next_valence_band_eV": 0.36}, "structure": {"cell": {"a": 4.926, "b": 7.209, "c": 4.905, "beta": 93.05}, "sites": [["Na", "2i", 0, 0.258, 0], ["Hg", "1g", 0.5, 0, 0.5], ["Pd", "1h", 0.5, 0.5, 0.5], ["F", "2m", 0.1913, 0, 0.2085], ["F", "2n", 0.1978, 0.5, 0.2388], ["F", "4o", 0.3339, 0.3061, 0.7011]], "relaxed_in": "r²SCAN", "starting_structure": "a calculated one from the Alexandria database"}, "ground_state": {"method": "r²SCAN", "program": "dft", "energy_above_hull_meV_per_atom": 22, "magnetic_order": "none"}, "notes_on_the_results": {"on_the_method": {"known_error": "We have no test on bands as narrow as its electrons', whose masses depend strongly on the functional, and whose real carriers often hop as small polarons."}}, "run_times": {"this_property": ["r²SCAN single point with band energies, 5 runs (12 atoms, 60 k-points): from 10 s (bands at 96 k-points) to 26 s (bands at 320 k-points) on 16 vCPUs (Intel Xeon), summing to 85 s.", "r²SCAN single point with band energies (12 atoms, 60 k-points, bands at 1 k-point): 13 s on 4 vCPUs (Intel Xeon).", "BoltzTraP2, band interpolation and Boltzmann transport (12 atoms, 4 bands, 612 irreducible k-points): 6 s on 4 vCPUs (AMD EPYC).", "Together these used 24 vCPU-minutes."]}}